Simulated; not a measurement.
{"formula": "CaPtAuIn2", "space_group": "P4/nmm", "property": "optical response and colour of a metal", "method": {"name": "r²SCAN", "program": "dft", "known_error": "In our tests on 21 metals, its reflectance near 633 nm missed the measured one by 4 percentage points in the median, but by 19 to 28 in copper, TiN and AuAl₂, and in an earlier test by 38 in VN."}, "notes": ["The spectrum is that of independent particles, without local fields or spin–orbit coupling. The free electrons' damping isn't calculated, but taken as 0.1 eV. The transitions between bands are smeared by 0.1 eV, and their lifetimes, which would smooth peaks and dips, are left out.", "A reflectance is a flat surface's at normal incidence, and the colour is that of its mirror reflection in daylight. They and ε are means over polarisations. The film is free-standing and has that mean ε, and the sunlight is AM1.5G. The sphere is far smaller than the wavelength, and a value for a range is a mean over photon energy.", "r²SCAN puts the filled d bands of Au too high, so any transitions from them begin too low, in a true metal by some tenths of an eV.", "The lowest plasmon is taken as the first energy at which ε₁ rises through zero with an ε₂ under 2, or under 5 if that zero is sharp. The strongest peak of energy loss can lie far higher. Over 8 eV ε₁ often grazes zero, so the plasmon can be many eV wide, and another zero could have counted. Its energy hasn't been tested against measurement."], "structure": {"origin_choice": 2, "cell": {"a": 4.452, "c": 11.607}, "sites": [["Ca", "2c", 0.25, 0.25, 0.2604], ["Pt", "2c", 0.25, 0.25, 0.6359], ["Au", "2a", 0.75, 0.25, 0], ["In", "2b", 0.75, 0.25, 0.5], ["In", "2c", 0.25, 0.25, 0.8607]], "relaxed_in": "r²SCAN", "starting_structure": "a calculated one from the Open Quantum Materials Database"}, "values": {"unscreened_plasma_energy_of_free_electrons_eV": 5.26, "least_unscreened_plasma_energy_over_polarisations_eV": 4.08, "polarisation_of_plasmon_and_onset": "across c", "lowest_plasmon_eV": 10.18, "interband_onset_eV": null, "reflectance_percent": {"450 nm": 57, "550 nm": 71, "633 nm": 73, "650 nm": 75}, "permittivity_at_633_nm": {"ε1": -13, "ε2": 10}, "interband_ε2": {"0.5 eV": 88, "0.75 eV": 60, "1 eV": 42, "1.25 eV": 25, "1.5 eV": 17, "2 eV": 9.9, "3 eV": 5.2, "5 eV": 5.2}, "plasmonic_quality_−ε1/ε2_at_633_nm": 1.3, "colour_CIELAB": {"L*": 87, "a*": -3, "b*": 11, "C*": 12}, "sunlight_absorbed_by_an_opaque_piece_percent": 28, "daylight_through_a_10_nm_film_percent": 38, "width_of_hyperbolic_range_eV": 0.0, "absorption_of_a_small_sphere_in_water_um2_per_um3": {"400 to 700 nm": 32, "700 to 1350 nm": 3.8}, "mean_interband_ε2_from_800_to_2500_nm": 44}, "ground_state": {"method": "r²SCAN", "program": "dft", "energy_above_hull_meV_per_atom": 80, "magnetic_order": "none"}, "notes_on_the_results": {"notes": ["The free electrons' plasma energy is 5.26 eV (5.8 across c and 4.1 along c). The plasmon is given for light polarised across c, where the crystal conducts best. With the transitions between bands, the lowest plasmon lies at 10.18 eV, where that polarisation's ε₁ rises through zero and ε₂, with the free electrons' part, is 1.5.", "Up to 8 eV, the mean ε₂ of the transitions between bands has a local peak of 6.7 at 3.8 eV. For light polarised across c, the ε₂ of the transitions between bands is already over 1 at 0.3 eV, the lowest energy that is looked at, so no onset is given. A clear window, in which it stays under 1 just above the plasmon, is looked for only where the plasmon lies under 5 eV.", "At 633 nm, by axis, ε is −11 + 11i across c and −19 + 10i along c. Depending on the polarisation, it reflects 69% across c and 82% along c, a contrast of 13 points.", "Between 0.5 and 5 eV, a small sphere of it in water absorbs with its most prominent peak at 2.84 eV, where its cross-section for each volume is 63 μm² per μm³ and ε is −3.0 + 3.5i for the polarisation that absorbs most. By 5 eV that cross-section has risen further, to 93. The sphere's plasmon needs ε₁ near −3.5 and a small ε₂.", "From 3.06 eV to 3.23 eV, ε₁ is negative for one polarisation and positive for another. But to count as hyperbolic it has to be larger in size than ε₂ in both, and no such range is 0.05 eV wide. Within that stretch it comes nearest at 3.12 eV, where ε is −2.0 + 5.8i across c and 0.49 + 6.2i along c."]}, "run_times": {"this_property": ["r²SCAN single point with independent-particle optics (10 atoms, 256 k-points, 128-point k-mesh for the optics, 163 bands, k·p interpolation between the k-points): 3.7 min on 4 vCPUs (Intel Xeon)."]}}